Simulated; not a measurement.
{"formula": "Li3InN2", "space_group": "Ia-3", "property": "electric field gradients and quadrupole couplings", "method": {"name": "r²SCAN", "program": "dft", "known_error": "In our tests on 74 crystals, 83 quadrupole couplings of various elements lay typically 10% from the measured ones, and within 25% four times in five, though small ones can be far off."}, "notes": ["The gradients are for atoms at rest. Vzz is the tensor's principal value of largest size. A coupling is the size of eQVzz/h, for the isotope's tabulated quadrupole moment Q (Stone, IAEA, INDC(NDS)-0833, 2021). A site's number counts its element's sites in the structure's order.", "Spin–orbit coupling is left out, which can move the gradients at and beside In. In our tests it moved some heavy elements' by next to nothing, and Bi's in Bi₂Se₃ by over half.", "The remaining notes are on the crystal's structure and ground state.", "The gap in r²SCAN is typically 20 to 30% too narrow, by our tests."], "structure": {"cell": {"a": 10.093}, "sites": [["Li", "48e", 0.1108, 0.1149, 0.8508], ["In", "16c", 0.124, 0.124, 0.124], ["N", "8a", 0, 0, 0], ["N", "24d", 0.2493, 0, 0.25]], "relaxed_in": "r²SCAN", "starting_structure": "a calculated one from the Materials Project"}, "values": {"sites": {"Li": {"Vzz_1e21_V_per_m2": 0.21, "asymmetry": 0.67, "isotope": "7Li", "quadrupole_coupling_size_MHz": 0.205, "highest_NQR_line_MHz": 0.11}, "In": {"Vzz_1e21_V_per_m2": 1.69, "asymmetry": 0.0, "Vzz_axis": "along ⟨111⟩ (towards a neighbouring N)", "isotope": "115In", "quadrupole_coupling_size_MHz": 31.5, "highest_NQR_line_MHz": 5.25}, "N1": {"Vzz_1e21_V_per_m2": 5.44, "asymmetry": 0.0, "isotope": "14N", "quadrupole_coupling_size_MHz": 2.69, "highest_NQR_line_MHz": 2.02}, "N2": {"Vzz_1e21_V_per_m2": -3.5, "asymmetry": 0.74, "isotope": "14N", "quadrupole_coupling_size_MHz": 1.73, "highest_NQR_line_MHz": 1.62}}}, "ground_state": {"method": "r²SCAN", "program": "dft", "energy_above_hull_meV_per_atom": 0, "magnetic_order": "none"}, "notes_on_the_results": {"notes": ["Among the atoms of In, Vzz lies along 4 different directions.", "By Löwdin's projections, In's p orbital along the axis of Vzz holds 0.55 electrons, and the two across it 0.55 each on average. These counts move charge from anions to cations, so they compare only between sites with like neighbours, and to about 0.03 electron. In our tests an imbalance of under 0.2 electron followed the gradient poorly."]}, "run_times": {"this_property": ["r²SCAN single point with electric field gradients (48 atoms, 5×5×5 k-mesh): 11 s on 16 vCPUs (Intel Xeon).", "r²SCAN single point (48 atoms, 5×5×5 k-mesh): 14 s on 16 vCPUs (Intel Xeon).", "Together these used 6.7 vCPU-minutes."]}}